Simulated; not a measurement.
{"formula": "NiFe2O4", "space_group": "Imma", "property": "the elastic constants, and the bulk, shear and Young's moduli", "method": {"name": "small strains, starting from the crystal as relaxed in optB86b-vdW", "program": "VASP 6.6.1", "run_in": "optB86b-vdW", "as_run": ["VASP strained the relaxed crystal, in optB86b-vdW."], "by_quantity": ["elastic constant C₁₁, elastic constant C₁₂, elastic constant C₁₃, elastic constant C₃₃, elastic constant C₄₄, elastic constant C₆₆: optB86b-vdW; in the model cell's axes, which needn't be the real crystal's"], "in_general": "The cell is strained slightly along each independent direction, its atoms are relaxed, and the elastic constants are read from the stresses, in the ground state's own method and magnetic order. The moduli are Hill's means for a dense polycrystal at 0 K. They say how a perfect crystal gives at first, and nothing of when it yields or breaks. Our DFT code, VASP or ABINIT gives the forces and stresses, and our own scripts fit the constants to them. Outside our DFT code they also relax the atoms, and they correct VASP's stress for its cutoff.", "caveats": ["The ground state's runs didn't search the filling of the open d or f shell, so a state of lower energy, perhaps with a gap, may have been missed.", "The real crystal is a cubic inverse spinel, with Ni and Fe mixed on the octahedral sites. This is an ordered model of it, in Imma, whose a and b axes lie at 45° to the cube's."]}, "notes": ["VASP strained the relaxed crystal, in optB86b-vdW."], "values": {"bulk_modulus_in_GPa": 182, "shear_modulus_in_GPa": 60, "Young's_modulus_in_GPa": 162}, "structure": {"cell": {"a": 5.841, "b": 5.89, "c": 8.227}, "sites": [["Ni", "4a", 0, 0, 0], ["Fe", "4c", 0.25, 0.25, 0.25], ["Fe", "4e", 0, 0.25, 0.6242], ["O", "8h", 0, 0.011, 0.2478], ["O", "8i", 0.2396, 0.25, 0.007]], "relaxed_in": "optB86b-vdW", "starting_structure": "a calculated one from the Materials Project"}, "notes_on_the_results": {"notes": ["Elastic constants in GPa (atoms relaxed under strains of about 2%, x along a and y in the plane of a and b): C₁₁ = 265, C₁₂ = 127, C₁₃ = 139, C₂₂ = 280, C₂₃ = 158, C₃₃ = 251, C₄₄ = 64.0, C₅₅ = 63.6, C₆₆ = 51.4.", "A polycrystal, by Hill's mean: bulk modulus 182 GPa, shear modulus 60.0 GPa, Young's modulus 162 GPa, Poisson's ratio 0.35."]}, "run_times": {"this_calculation": ["The learned potential PET-OMat, finite-difference Hessian to precondition DFT's relaxation, 7 runs (14 atoms): 11 to 14 s each on 4 vCPUs (Intel Xeon), summing to 89 s.", "VASP, optB86b-vdW relaxation in a fixed cell for the elastic constants, 7 runs (14 atoms, 10×10×10 k-mesh, spin-polarised): from 31 min (2 steps) to 3.5 h (11 steps) on 16 vCPUs, summing to 13 h.", "Together these used 215 vCPU-hours."]}}